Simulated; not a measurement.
{"formula": "CaRu2Al2B", "space_group": "P4/mmm", "property": "electric field gradients and quadrupole couplings", "method": {"name": "r²SCAN", "program": "dft", "known_error": "In our tests on 74 crystals, 83 quadrupole couplings of various elements lay typically 10% from the measured ones, and within 25% four times in five, though small ones can be far off."}, "notes": ["The gradients are for atoms at rest. Vzz is the tensor's principal value of largest size. A coupling is the size of eQVzz/h, for the isotope's tabulated quadrupole moment Q (Stone, IAEA, INDC(NDS)-0833, 2021)."], "caution": "Some of these results are doubtful; see the notes after them.", "structure": {"cell": {"a": 4.193, "c": 5.517}, "sites": [["Ca", "1a", 0, 0, 0], ["Ru", "2e", 0, 0.5, 0.5], ["Al", "2h", 0.5, 0.5, 0.2453], ["B", "1b", 0, 0, 0.5]], "relaxed_in": "r²SCAN", "starting_structure": "a calculated one, made by putting other elements into a structure from the Materials Project or the Crystallography Open Database and relaxing it with the learned potential PET-OMat"}, "values": {"sites": {"Ca": {"Vzz_1e21_V_per_m2": -2.44, "asymmetry": 0.0, "isotope": "43Ca", "quadrupole_coupling_size_MHz": 2.41, "highest_NQR_line_MHz": 0.516}, "Ru": {"Vzz_1e21_V_per_m2": 8.93, "asymmetry": 0.47, "isotope": "101Ru", "quadrupole_coupling_size_MHz": 99.4, "highest_NQR_line_MHz": 28.6}, "Al": {"Vzz_1e21_V_per_m2": -1.1, "asymmetry": 0.0, "Vzz_axis": "along c (towards a neighbouring Al)", "isotope": "27Al", "quadrupole_coupling_size_MHz": 3.91, "highest_NQR_line_MHz": 1.17}, "B": {"Vzz_1e21_V_per_m2": 1.8, "asymmetry": 0.0, "isotope": "11B", "quadrupole_coupling_size_MHz": 1.76, "highest_NQR_line_MHz": 0.882}}}, "ground_state": {"method": "r²SCAN", "program": "dft", "energy_above_hull_meV_per_atom": 38, "magnetic_order": "none"}, "notes_on_the_results": {"notes": ["By Löwdin's projections, Al's p orbital along the axis of Vzz holds 0.77 electrons, and the two across it 0.70 each on average. These counts move charge from anions to cations, so they compare only between sites with like neighbours, and to about 0.03 electron. In our tests an imbalance of under 0.2 electron followed the gradient poorly.", "At Ca, Ru and B, a coarser mesh of k-points may change the gradient by up to a quarter, or by 0.04 × 10²¹ V/m² where it is small."]}, "run_times": {"this_property": ["r²SCAN single point with electric field gradients (6 atoms, 3,920 k-points): 8 s on 16 vCPUs (AMD EPYC).", "r²SCAN single point with electric field gradients (6 atoms, 1,936 k-points): 11 s on 4 vCPUs (AMD EPYC).", "r²SCAN single point (6 atoms, 864 k-points): 11 s on 4 vCPUs (AMD EPYC).", "Together these used 3.6 vCPU-minutes."]}}